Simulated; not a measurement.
{"formula": "CoIn2Sn", "space_group": "Cmcm", "property": "orbital make-up of the electronic states", "method": {"name": "r²SCAN, with Löwdin's projections of the states", "program": "our DFT code", "known_error": "In our tests on 61 crystals, our DFT code and VASP agreed within 0.05 eV on a centre and 1 point on a share nine times in ten, but another choice of orbitals often changes a share by 10 to 60% of itself, and typically moves a centre by 0.1 eV, or by 0.3 for an early metal's d and 0.7 for a metal's p."}, "notes": ["Our DFT code projects the states on free atoms' orbitals, made orthogonal by Löwdin's method, and our own script averages over energy, so counts and shares are approximate.", "A shell's centre is the mean energy of the middle 80% of its filled states, over all its element's atoms, and its marks are the means around their 10% and 90% points. Its count includes its share of the bonds, so a formally empty shell has one too.", "Energies are from the Fermi level, and states are counted down to −12 eV, or −17 for In 5s, In 5p, Sn 5s and Sn 5p. A shell may have gaps between its marks, so its centre is a mean and needn't be a level. Weight in a distant band can pull a mark far out, and the centre too.", "Densities of states are of both spins, and are converged to about 5%, except beside narrow peaks and in dips. Those at the Fermi level are averaged over about 0.1 eV, so beside a steep edge they take in its tail.", "The rest of the states lies in shells that aren't named, such as most elements' outer s, or in no orbital, as between the atoms. Most metals' empty p shells aren't projected on, so their neighbours' counts and shares take in part of that weight.", "These states are calculated without spin–orbit coupling, which would split In 5p and Sn 5p.", "The remaining notes are on the crystal's structure and ground state.", "r²SCAN puts the magnetic metals Cr, Fe and Co too low in energy beside many of their compounds, so one that has been made can seem unstable, most of all where that element is among its competing phases. r²SCAN puts grey tin, the reference for Sn, about 0.1 eV per atom too far below white tin, the metal (against the real difference in Mehl et al., arXiv:2010.07168). So a metal's formation energy can be about 0.1 eV too high for each Sn atom, as our fit to measured intermetallics also finds, with a wide scatter. That changes its energy above the hull only where elemental Sn is a competing phase.", "r²SCAN can give a metal moments that are too large, or that the real one lacks, and can choose the wrong order."], "caution": "The crystal's structure or ground state is in some doubt; see the notes after the results.", "values": {"filled_shells": {"Co 3d": {"electrons_per_atom": 8.0, "centre_eV": -1.69, "lower_mark_eV": -3.2, "upper_mark_eV": -0.7}, "In 5s": {"electrons_per_atom": 1.2, "centre_eV": -5.33, "lower_mark_eV": -8.4, "upper_mark_eV": -1.7}, "In 5p": {"electrons_per_atom": 1.9, "centre_eV": -3.32, "lower_mark_eV": -8.1, "upper_mark_eV": -0.7}, "Sn 5s": {"electrons_per_atom": 1.4, "centre_eV": -7.39, "lower_mark_eV": -10.0, "upper_mark_eV": -2.9}, "Sn 5p": {"electrons_per_atom": 2.5, "centre_eV": -3.42, "lower_mark_eV": -7.5, "upper_mark_eV": -0.9}}, "states_at_the_fermi_level_per_eV_per_atom": 0.36, "mean_states_per_eV_per_atom_in_ranges_from_the_fermi_level": {"−1.5 to 0 eV": 0.92, "−0.3 to 0 eV": 0.37, "0 to 0.3 eV": 0.38, "0 to 1.5 eV": 0.48}, "shares_at_the_fermi_level_percent": {"Co 3d": 37, "In 5p": 34, "Sn 5p": 16, "In 5s": 8, "Sn 5s": 2, "the rest": 4}, "states_at_the_fermi_level_per_eV_per_atom_of_its_element": {"Co 3d": 0.54, "In 5s": 0.056, "In 5p": 0.24, "Sn 5s": 0.028, "Sn 5p": 0.22}}, "structure": {"cell": {"a": 3.137, "b": 8.956, "c": 12.473}, "sites": [["Co", "4c", 0, 0.1632, 0.25], ["In", "8f", 0, 0.3784, 0.5781], ["Sn", "4c", 0, 0.8849, 0.25]], "relaxed_in": "r²SCAN", "starting_structure": "a calculated one from the Alexandria database"}, "ground_state": {"method": "r²SCAN", "program": "our DFT code", "energy_above_hull_meV_per_atom": 93, "magnetic_order": "ferromagnetic", "kind_of_order_is_decided_in_this_method": false}, "notes_on_the_results": {"notes": ["Within 1.5 eV of the Fermi level the density of states, per eV and atom and averaged over about 0.1 eV, is highest (1.47) at −1.30 eV. It stays above half of that from −2.08 to −0.63 eV, which reaches beyond those 1.5 eV. Within 1.5 eV of the Fermi level it is lowest (0.36) at the Fermi level.", "The remaining notes are on the crystal's structure and ground state.", "The magnetic order is undecided, since the lowest states are too close to rank with confidence."]}, "run_times": {"this_property": ["Our DFT code, r²SCAN single point with density of states, 2 runs (8 atoms, 2,904-point k-mesh for the density of states, spin-polarised): 2.1 min (432 k-points) and 2.9 min (1,620 k-points) on 16 vCPUs (Intel Xeon)."]}}